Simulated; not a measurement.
{"formula": "Li3SrCrN3", "space_group": "R-3", "property": "effective masses", "method": {"name": "r²SCAN without spin–orbit coupling or phonons, as the bare bands' conductivity masses, averaged over each edge's carriers at 300 K", "program": "The DFT code and BoltzTraP2 26.3.1"}, "notes": ["A carrier's mass is the harmonic mean over directions.", "The distance to the next band is the least at one k-point, among the states within 0.1 eV of the edge.", "The masses are averaged over magnetic domains.", "The moments are held in their order, which a real crystal may have lost at 300 K. Another order, even of nearly the same energy, can halve or double a heavy mass.", "The remaining notes are on the crystal's structure and ground state.", "r²SCAN can choose the wrong magnetic order, or give one to a crystal that really has none.", "r²SCAN puts the magnetic metals Cr, Fe and Co too low in energy beside many of their compounds, so this crystal's energy above the hull may be too high."], "caution": "Some of these results are doubtful; see the notes after them.", "values": {"electron_mass_mₑ": 5.8, "electron_masses_by_direction_mₑ": {"in the ab plane": 4.8, "along c": 9.5}, "electron_density_of_states_mass_mₑ": 6.1, "effective_density_of_conduction_states_at_300_K_per_cm3": 3.8e+20, "distance_to_the_next_conduction_band_of_its_spin_eV": 0.05, "hole_mass_mₑ": 2.9, "hole_masses_by_direction_mₑ": {"in the ab plane": 3.6, "along c": 2.0}, "hole_density_of_states_mass_mₑ": 3.5, "effective_density_of_valence_states_at_300_K_per_cm3": 1.6e+20, "distance_to_the_next_valence_band_of_its_spin_eV": 0.06}, "structure": {"cell": {"a": 5.805, "c": 18.98}, "sites": [["Li", "18f", 0.0245, 0.3912, 0.3692], ["Sr", "6c", 0, 0, 0.1626], ["Cr", "6c", 0, 0, 0.4362], ["N", "18f", 0.005, 0.2935, 0.5906]], "relaxed_in": "r²SCAN", "starting_structure": "a calculated one from the Open Quantum Materials Database"}, "ground_state": {"method": "r²SCAN", "program": "dft", "energy_above_hull_meV_per_atom": 12, "magnetic_order": "antiferromagnetic"}, "notes_on_the_results": {"notes": ["The gap of these bands, 0.45 eV, is well under HSE06's, 1.82, but HSE06 can overstate the gaps of such compounds, so either may be the nearer.", "The real crystal may be a metal, without these band edges.", "The magnetic cell is twice as large as the crystal's primitive cell. That folds the bands, so the next band can be the same one, brought from another wavevector.", "The remaining notes are on the crystal's structure and ground state.", "Without a U, the gap in r²SCAN of a compound with moments on an open d shell can be several times too narrow."], "on_the_method": {"known_error": "We have no test on magnets or on bands as narrow as its electrons', whose masses depend strongly on the functional, and whose real carriers often hop as small polarons."}}, "run_times": {"this_property": ["r²SCAN single point with band energies, 5 runs (32 atoms, 128 k-points, spin-polarised): from 49 s (bands at 76 k-points) to 1.9 min (bands at 320 k-points) on 16 vCPUs (Intel Xeon), summing to 7.2 min.", "BoltzTraP2, band interpolation and Boltzmann transport (32 atoms, 12 bands, 576 irreducible k-points): 8 s on 4 vCPUs (AMD EPYC).", "Together these used 1.9 vCPU-hours."]}}